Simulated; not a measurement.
{"series": "Sn_Mo in monolayer MoS₂", "what_changes": "the biaxial strain", "about": "These values are gathered from the members' own records, and the series may have further members that aren't given here. A pair of members is compared in the methods that have both. The methods disagree on it if two put it in opposite orders, each by more than any stated margin, and it's otherwise too close to tell if one is within that margin. Signs are counted likewise. A percentage is null where the mean size is within the margin. Agreement between methods doesn't show that they're right.", "quantities": [{"quantity": "the neutral defect's formation energy, with every element from its own phase, in eV", "methods_and_checks": ["Plane-wave DFT, of single defects or pairs in free-standing monolayers, in cells of 72 to 252 sites at Γ, with no spin–orbit coupling. Each charge's lowest shape and spin was searched for, and charged cells are corrected to a lone defect. HSE06, r²SCAN+rVV10 and rev-vdW-DF2 are relaxed on their own lattices. The screened hybrid, whose exact exchange follows the sheet's screening, is a single point on HSE06's structure. X_Y is X on a site of Y, v a vacancy, ad an adatom and i an interstitial. The levels missed their lab check, by about 15% of the gap against 12 that were measured on substrates, and ordered those no better than chance. HSE06's type of doping was right in 24 of 26 cases. No formation energy was checked against a measurement."], "members": [{"member": "-2%", "HSE06": 6.38, "r²SCAN+rVV10": 5.9, "rev-vdW-DF2": 5.97}, {"member": "0%", "HSE06": 5.69, "r²SCAN+rVV10": 5.26, "rev-vdW-DF2": 5.36}, {"member": "+2%", "HSE06": 4.94, "r²SCAN+rVV10": 4.58, "rev-vdW-DF2": 4.71}, {"member": "+4%", "HSE06": 4.16, "r²SCAN+rVV10": 3.85, "rev-vdW-DF2": 3.97}], "agreement": {"margin": 0.1, "all methods": {"on_each_member's_sign": {"agree": 4, "disagree": 0}, "on_each_pair's_order": {"agree": 6, "disagree": 0}}, "r²SCAN+rVV10 against HSE06": {"on_each_member's_sign": {"agree": 4, "disagree": 0}, "on_each_pair's_order": {"agree": 6, "disagree": 0}, "mean_difference": -0.395, "mean_absolute_difference_as_percent_of_the_mean_size": 7.5, "mean_absolute_difference_in_changes_between_members_as_percent_of_their_mean_size": 7.8}, "rev-vdW-DF2 against HSE06": {"on_each_member's_sign": {"agree": 4, "disagree": 0}, "on_each_pair's_order": {"agree": 6, "disagree": 0}, "mean_difference": -0.29, "mean_absolute_difference_as_percent_of_the_mean_size": 5.5, "mean_absolute_difference_in_changes_between_members_as_percent_of_their_mean_size": 10.3}}}, {"quantity": "the (+1/0) level, in eV above the middle of each method's own gap", "methods_and_checks": ["Plane-wave DFT, of single defects or pairs in free-standing monolayers, in cells of 72 to 252 sites at Γ, with no spin–orbit coupling. Each charge's lowest shape and spin was searched for, and charged cells are corrected to a lone defect. HSE06, r²SCAN+rVV10 and rev-vdW-DF2 are relaxed on their own lattices. The screened hybrid, whose exact exchange follows the sheet's screening, is a single point on HSE06's structure. X_Y is X on a site of Y, v a vacancy, ad an adatom and i an interstitial. The levels missed their lab check, by about 15% of the gap against 12 that were measured on substrates, and ordered those no better than chance. HSE06's type of doping was right in 24 of 26 cases. No formation energy was checked against a measurement."], "members": [{"member": "-2%", "note": "HSE06's gap is 2.50 eV.", "HSE06": -0.87, "screened hybrid": -0.84, "r²SCAN+rVV10": -0.82, "rev-vdW-DF2": -0.83}, {"member": "0%", "note": "HSE06's gap is 2.22 eV.", "HSE06": -0.72, "screened hybrid": -0.7, "r²SCAN+rVV10": -0.72, "rev-vdW-DF2": -0.78}, {"member": "+2%", "note": "HSE06's gap is 1.75 eV.", "HSE06": -0.68, "screened hybrid": -0.68, "r²SCAN+rVV10": -0.71, "rev-vdW-DF2": -0.75}, {"member": "+4%", "note": "HSE06's gap is 1.29 eV.", "HSE06": -0.66, "screened hybrid": -0.67, "r²SCAN+rVV10": -0.7, "rev-vdW-DF2": -0.76}], "agreement": {"margin": 0.1, "all methods": {"on_each_member's_sign": {"agree": 4, "disagree": 0}, "on_each_pair's_order": {"agree": 0, "disagree": 0, "too_close_to_tell": 6}}, "screened hybrid against HSE06": {"on_each_member's_sign": {"agree": 4, "disagree": 0}, "on_each_pair's_order": {"agree": 3, "disagree": 0, "too_close_to_tell": 3}, "mean_difference": 0.01, "mean_absolute_difference_as_percent_of_the_mean_size": 2.0, "mean_absolute_difference_in_changes_between_members_as_percent_of_their_mean_size": 20.9}, "r²SCAN+rVV10 against HSE06": {"on_each_member's_sign": {"agree": 4, "disagree": 0}, "on_each_pair's_order": {"agree": 2, "disagree": 0, "too_close_to_tell": 4}, "mean_difference": -0.005, "mean_absolute_difference_as_percent_of_the_mean_size": 4.1, "mean_absolute_difference_in_changes_between_members_as_percent_of_their_mean_size": 44.8}, "rev-vdW-DF2 against HSE06": {"on_each_member's_sign": {"agree": 4, "disagree": 0}, "on_each_pair's_order": {"agree": 0, "disagree": 0, "too_close_to_tell": 6}, "mean_difference": -0.0475, "mean_absolute_difference_as_percent_of_the_mean_size": 9.2, "mean_absolute_difference_in_changes_between_members_as_percent_of_their_mean_size": 64.2}}}, {"quantity": "the (0/-1) level, in eV above the middle of each method's own gap", "methods_and_checks": ["Plane-wave DFT, of single defects or pairs in free-standing monolayers, in cells of 72 to 252 sites at Γ, with no spin–orbit coupling. Each charge's lowest shape and spin was searched for, and charged cells are corrected to a lone defect. HSE06, r²SCAN+rVV10 and rev-vdW-DF2 are relaxed on their own lattices. The screened hybrid, whose exact exchange follows the sheet's screening, is a single point on HSE06's structure. X_Y is X on a site of Y, v a vacancy, ad an adatom and i an interstitial. The levels missed their lab check, by about 15% of the gap against 12 that were measured on substrates, and ordered those no better than chance. HSE06's type of doping was right in 24 of 26 cases. No formation energy was checked against a measurement."], "members": [{"member": "-2%", "note": "HSE06's gap is 2.50 eV.", "HSE06": 0.02, "screened hybrid": 0.06, "r²SCAN+rVV10": 0.07, "rev-vdW-DF2": 0.05}, {"member": "0%", "note": "HSE06's gap is 2.22 eV.", "HSE06": 0.14, "screened hybrid": 0.17, "r²SCAN+rVV10": 0.14, "rev-vdW-DF2": 0.08}, {"member": "+2%", "note": "HSE06's gap is 1.75 eV.", "HSE06": 0.14, "screened hybrid": 0.14, "r²SCAN+rVV10": 0.09, "rev-vdW-DF2": 0.03}, {"member": "+4%", "note": "HSE06's gap is 1.29 eV.", "HSE06": 0.08, "screened hybrid": 0.1, "r²SCAN+rVV10": 0.05, "rev-vdW-DF2": 0.0}], "agreement": {"margin": 0.1, "all methods": {"on_each_member's_sign": {"agree": 0, "disagree": 0, "too_close_to_tell": 4}, "on_each_pair's_order": {"agree": 0, "disagree": 0, "too_close_to_tell": 6}}, "screened hybrid against HSE06": {"on_each_member's_sign": {"agree": 2, "disagree": 0, "too_close_to_tell": 2}, "on_each_pair's_order": {"agree": 1, "disagree": 0, "too_close_to_tell": 5}, "mean_difference": 0.0225, "mean_absolute_difference_as_percent_of_the_mean_size": null, "mean_absolute_difference_in_changes_between_members_as_percent_of_their_mean_size": null}, "r²SCAN+rVV10 against HSE06": {"on_each_member's_sign": {"agree": 1, "disagree": 0, "too_close_to_tell": 3}, "on_each_pair's_order": {"agree": 0, "disagree": 0, "too_close_to_tell": 6}, "mean_difference": -0.0075, "mean_absolute_difference_as_percent_of_the_mean_size": null, "mean_absolute_difference_in_changes_between_members_as_percent_of_their_mean_size": null}, "rev-vdW-DF2 against HSE06": {"on_each_member's_sign": {"agree": 0, "disagree": 0, "too_close_to_tell": 4}, "on_each_pair's_order": {"agree": 0, "disagree": 0, "too_close_to_tell": 6}, "mean_difference": -0.055, "mean_absolute_difference_as_percent_of_the_mean_size": null, "mean_absolute_difference_in_changes_between_members_as_percent_of_their_mean_size": null}}}]}